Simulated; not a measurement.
{"formula": "Si", "crystal": "Si", "space_group": "Fd-3m", "property": "how much a point defect lowers the lattice thermal conductivity", "of": {"defect": "Er on Si's site", "site": "8a (0.125, 0.125, 0.125)", "charge": 1, "unpaired_electrons": 0, "guest's_distance_from_that_site_in_r²SCAN_Å": 0.85, "masses_amu": {"Er": 167.3, "Si": 28.1}, "1e20_per_cm3_as_percent_of_the_atoms": 0.2}, "series": ["Defects on Si's site in Si, at a charge of +1, as scatterers of heat", "Er on Si's site in Si, at each charge, as a scatterer of heat", "Er on Si's site in different crystals, at a charge of +1, as a scatterer of heat"], "method": {"programs": "VASP 6.6.1 for the forces, phono3py 4.13 for three-phonon scattering and the Boltzmann equation, FourPhonon 1.3 for four-phonon scattering, and our own scripts for the sum over the three lowest branches, isotope scattering (by Tamura's formula), relaxations, force constants and T-matrix", "steps": ["The defect's spin and starting structure were taken from a separate search of ours in VASP, among several structures. By that search's energies in r²SCAN, set against HSE06's band edges, this is its stable charge for Fermi levels from 0 to 0.45 eV above the valence-band top, in a gap of 1.14 eV.", "It was relaxed in r²SCAN in supercells of 64 and 216 sites, and from r²SCAN's structure in HSE06 and in PBEsol in 64, each at that method's own lattice constants, in a uniform background charge. Since one k-point can distort a defect in the small supercell, r²SCAN relaxed it there with 4 symmetric ones, and the force that one alone then leaves was taken out of the other two methods' relaxations. Its distances and stretching constants are given for the large supercell in r²SCAN, and for the small one in the other two.", "In each of those, force constants were calculated for the guest and its first neighbours, and for any far-moved or spin-bearing atoms and their neighbours, by moves of ±0.02 Å, with symmetry used for equivalent atoms. In r²SCAN's small supercell that was done for the nearest 19 atoms, out to about the second neighbours, and every method takes the outer ones' part from there. HSE06 and PBEsol take the change from the small supercell to the large one from r²SCAN. Further out, to about 11 Å, the change in the force constants comes from the defect's strain and the pure crystal's third-order constants.", "Each phonon's rate of scattering is the T-matrix's, which holds to all orders for one defect in an endless crystal (after Mingo and others, 2010). It's averaged over the defect's orientations, multiplied by the concentration, and added to the phonon's other rates. A rate that is given for a frequency is a weighted mean over the phonons within about 12% of it, each scaled to it as the fourth power (or within about 20% and as the square, for the pure crystal's). So near a sharp resonance it can be far from the rate at that very frequency. Mass and bonds interfere, so their separate parts don't add up to the whole. A resonance here is a frequency at which one scattering channel's phase shift rises through an odd multiple of π/2, where that channel scatters as strongly as it can. It may be sharp or very broad, and is counted only if the shift goes on by at least 0.1π before it falls back. The shifts are found with the crystal's spectrum smoothed over about 0.2% of its highest frequency, so a resonance that needs a sharper feature of that spectrum, such as a flat band's edge, isn't counted. In 200 tests on coarser grids of frequencies and wavevectors, 96% gave the same result within 3%. In the others the lowest resonance moved by up to 60%, or was found on only one grid.", "The pure crystal was relaxed in each method, at 0 K and with no thermal expansion. HSE06's was relaxed in r²SCAN with the hybrid's change in the forces and stress added, as found in a supercell of 64 atoms.", "Its harmonic force constants come from moving each atom by ±0.02 Å, in r²SCAN in a supercell of 216 atoms. HSE06's and PBEsol's are those, plus the method's own difference from r²SCAN in 64 atoms. Each supercell has one k-point, away from Γ, and a cutoff of 420 eV.", "Its third- and fourth-order constants were fitted to the forces in small, randomly shaken supercells, in r²SCAN and in PBEsol. HSE06 has no fit of its own. It takes r²SCAN's, with the third order multiplied by 1.02, the ratio of the two methods' cubic forces in one shaken supercell.", "The conductivity is the lattice's alone, with three-phonon, four-phonon and natural isotope scattering, and is a mean over directions unless one is named. Relaxation times were summed over a mesh of 29,791 wavevectors, except in the three lowest branches, which our own script summed over 6,000 distinct ones that crowd towards Γ. There the three- and four-phonon rates are interpolated, with the three-phonon ones near Γ calculated on meshes two and four times as fine. For longer waves than were calculated, both are taken to fall as the square of the frequency. What the full solution of the Boltzmann equation adds to the relaxation times' result was taken from a mesh of 9,261 wavevectors, and the tunnelling between branches was added."], "known_error": "This method missed our pass mark against measurements at 300 K. For 11 impurities that give few free carriers, r²SCAN's added thermal resistivity is typically off by a factor of 1.6, either way, where the mark was 1.5. The worst three are off by 2.5 to 3, and the conductivity itself typically by 22%. Of 21 pairs of their samples that differ clearly, 15 are in the right order. A twelfth impurity gave no result. It's much worse for dopants that give free carriers. For five in Si, 3C-SiC and GaN, the measured added resistivity is typically four times r²SCAN's, and can be far more, probably because the carriers' own scattering is left out. So these values aren't those of a crystal with that many free carriers. The change in the force constants is cut off beyond the nearest atoms, in every method alike. Against r²SCAN's own forces for a frozen sound wave, on ten dopants, that put the bonds' part of the scattering off by about 10% in the middle of the acoustic band, and by a typical factor of 1.5 (2.7 at worst) at the lowest frequencies tested, either way. Against published calculations of 12 defects, r²SCAN's added resistivity is within 40% for nine. For three shallow dopants it's about two to four times smaller than theirs, which we haven't explained."}, "results": {"r²SCAN": {"mean_conductivity_at_300_K_without_free_carriers_W_per_m_K": {"pure": 159, "1e17 per cm³": 156, "1e18 per cm³": 143, "1e19 per cm³": 104, "1e20 per cm³": 41.5, "1e21 per cm³": 11.1}, "defects_per_cm3_that_lower_it_by": {"a tenth": 9.6e+17, "half": 2.4e+19}, "with_1e20_defects_per_cm3": {"fall_at_300_K_percent": 74, "added_thermal_resistivity_at_300_K_m_K_per_kW": 18, "conductivity_at_300_K_with_part_of_the_scattering_W_per_m_K": {"the change of mass alone": 59.5, "the change of the bonds alone": 65.3}, "other_conductivities_W_per_m_K": {"at 200 K": {"pure": 285, "with_defects": 53.0}, "at 400 K": {"pure": 110, "with_defects": 35.4}, "at 600 K": {"pure": 67.1, "with_defects": 27.7}, "with boundaries that limit free paths to 20 nm, at 300 K": {"pure": 17.9, "with_defects": 11.5}, "with boundaries that limit free paths to 100 nm, at 300 K": {"pure": 46.2, "with_defects": 19.4}, "with boundaries that limit free paths to 1000 nm, at 300 K": {"pure": 95.0, "with_defects": 25.8}}, "below_which_half_of_the_heat_is_carried_by_relaxation_times_at_300_K": {"frequency_THz": {"pure": 3.1}, "free_path_nm": {"pure": 370}}, "mean_scattering_rates_of_phonons_at_300_K_per_ns": {"1 THz": {"by_the_defects": 2.5, "by_their_mass_alone": 0.84, "by_their_bonds_alone": 0.36, "in_the_pure_crystal": 0.95}, "1.5 THz": {"by_the_defects": 200, "by_their_mass_alone": 6.9, "by_their_bonds_alone": 2.0, "in_the_pure_crystal": 2.5}, "2 THz": {"by_the_defects": 280, "by_their_mass_alone": 57, "by_their_bonds_alone": 8.3, "in_the_pure_crystal": 5.5}, "3 THz": {"by_the_defects": 69, "by_their_mass_alone": 220, "by_their_bonds_alone": 82, "in_the_pure_crystal": 14}, "4 THz": {"by_the_defects": 180, "by_their_mass_alone": 80, "by_their_bonds_alone": 190, "in_the_pure_crystal": 41}, "6 THz": {"by_the_defects": 160, "by_their_mass_alone": 71, "by_their_bonds_alone": 140, "in_the_pure_crystal": 53}}}, "lowest_resonance": {"frequency_THz": 1.4}, "the_guest's_neighbours": [{"to": "2 Si", "distance_Å": 2.66, "stretching_constant_eV_per_Å2": 6.6}, {"to": "2 Si", "distance_Å": 2.82, "stretching_constant_eV_per_Å2": 5.0}], "Si's_neighbours_in_the_pure_crystal": [{"to": "4 Si", "distance_Å": 2.36, "stretching_constant_eV_per_Å2": 7.8}], "principal_stiffnesses_against_moving_that_atom_alone_eV_per_Å2": {"Er": [4.6, 7.4, 14.3], "Si in the pure crystal": [13.8, 13.8, 13.8]}}, "HSE06": {"mean_conductivity_at_300_K_without_free_carriers_W_per_m_K": {"pure": 167, "1e17 per cm³": 164, "1e18 per cm³": 150, "1e19 per cm³": 108, "1e20 per cm³": 42.6, "1e21 per cm³": 11.4}, "defects_per_cm3_that_lower_it_by": {"a tenth": 9.7e+17, "half": 2.3e+19}, "with_1e20_defects_per_cm3": {"fall_at_300_K_percent": 75, "added_thermal_resistivity_at_300_K_m_K_per_kW": 17, "conductivity_at_300_K_with_part_of_the_scattering_W_per_m_K": {"the change of mass alone": 61.7, "the change of the bonds alone": 67.6}, "other_conductivities_W_per_m_K": {"at 200 K": {"pure": 302, "with_defects": 54.8}, "at 400 K": {"pure": 116, "with_defects": 36.4}, "at 600 K": {"pure": 70.9, "with_defects": 28.5}, "with boundaries that limit free paths to 20 nm, at 300 K": {"pure": 18.1, "with_defects": 11.4}, "with boundaries that limit free paths to 100 nm, at 300 K": {"pure": 46.6, "with_defects": 19.1}, "with boundaries that limit free paths to 1000 nm, at 300 K": {"pure": 97.0, "with_defects": 25.3}}, "below_which_half_of_the_heat_is_carried_by_relaxation_times_at_300_K": {"frequency_THz": {"pure": 3.0}, "free_path_nm": {"pure": 440}}, "mean_scattering_rates_of_phonons_at_300_K_per_ns": {"1 THz": {"by_the_defects": 2.1, "by_their_mass_alone": 0.83, "by_their_bonds_alone": 0.36, "in_the_pure_crystal": 0.88}, "1.5 THz": {"by_the_defects": 480, "by_their_mass_alone": 6.7, "by_their_bonds_alone": 1.9, "in_the_pure_crystal": 2.3}, "2 THz": {"by_the_defects": 290, "by_their_mass_alone": 56, "by_their_bonds_alone": 7.7, "in_the_pure_crystal": 5.0}, "3 THz": {"by_the_defects": 78, "by_their_mass_alone": 220, "by_their_bonds_alone": 130, "in_the_pure_crystal": 13}, "4 THz": {"by_the_defects": 190, "by_their_mass_alone": 80, "by_their_bonds_alone": 200, "in_the_pure_crystal": 39}, "6 THz": {"by_the_defects": 170, "by_their_mass_alone": 70, "by_their_bonds_alone": 140, "in_the_pure_crystal": 56}}}, "lowest_resonance": {"frequency_THz": 1.5}, "the_guest's_neighbours": [{"to": "2 Si", "distance_Å": 2.67, "stretching_constant_eV_per_Å2": 6.4}, {"to": "2 Si", "distance_Å": 2.83, "stretching_constant_eV_per_Å2": 5.0}], "Si's_neighbours_in_the_pure_crystal": [{"to": "4 Si", "distance_Å": 2.35, "stretching_constant_eV_per_Å2": 8.1}], "principal_stiffnesses_against_moving_that_atom_alone_eV_per_Å2": {"Er": [4.8, 7.6, 13.8], "Si in the pure crystal": [14.3, 14.3, 14.3]}}, "PBEsol": {"no_result": "Relaxed in PBEsol with one k-point, it left r²SCAN's structure, so it was relaxed again with 4 symmetric ones. Its force constants, which have one k-point, then leave a distortion unstable, along which it gains under 1 meV with the symmetric ones. So that is probably the single k-point's doing, and no harmonic scattering rates can be given."}}, "agreement": "At 300 K, 1e20 of these defects per cm³ lower the mean conductivity by 74% in r²SCAN and 75% in HSE06. So the methods agree closely on the added resistivity, whose largest value is 1.02 times the smallest. Beside that of the Si that it replaces, the guest's mean stiffness is 37% lower in r²SCAN and 39% lower in HSE06. In r²SCAN and HSE06 the changes of mass and of the bonds scatter about equally. The lowest resonance is at 1.4 THz in r²SCAN and 1.5 THz in HSE06.", "structure": {"host": {"cell_in_Å": {"r²SCAN": {"a": 5.44}, "HSE06": {"a": 5.432}, "PBEsol": {"a": 5.436}}, "sites_in_r²SCAN": [["Si", "8a", 0.125, 0.125, 0.125]], "origin_choice": 2, "starting_structure": "a measured one from the Crystallography Open Database"}, "the_guest's_place_in_r²SCAN_as_fractions_of_the_cell": [0.125, 0.125, 0.281], "nearby_atoms_in_r²SCAN_in_Å_from_the_guest_with_x_along_a_and_y_in_the_plane_of_a_and_b": [["Er", 0.0, 0.0, 0.0], ["Si", 1.8, -1.8, 0.78], ["Si", -1.8, 1.8, 0.78], ["Si", 1.32, 1.32, -2.12], ["Si", -1.32, -1.32, -2.12], ["Si", 0.01, 2.78, 1.89], ["Si", -2.78, -0.01, 1.89], ["Si", -0.01, -2.78, 1.89], ["Si", 2.78, 0.01, 1.89], ["Si", 1.34, 1.34, 3.23], ["Si", -1.34, -1.34, 3.23], ["Si", -2.73, -2.73, -0.89], ["Si", 2.73, 2.73, -0.89], ["Si", -2.85, 2.85, -0.96], ["Si", 2.85, -2.85, -0.96]]}, "notes": {"on all the methods": ["These values are for this defect alone, spread at random, with no clusters or precipitates. The higher concentrations may be far more than the crystal can dissolve.", "A charged defect comes with free carriers or with other defects that balance its charge, and their own scattering is left out, as is any heat that carriers conduct. For a shallow dopant, the free carriers can scatter more than the dopant does.", "The 4f electrons of Er are held in the core, as many as Er³⁺ has.", "In r²SCAN the guest has moved 0.8 Å off the site of the Si that it replaces, so it isn't a plain substitution.", "Spin–orbit coupling is left out.", "In r²SCAN, the added resistivity at 1e20 per cm³ changes by 3% without the finest mesh of wavevectors, by relaxation times, and by 0.49% if the second neighbours' own force constants come from the strain alone.", "The pure crystal's own force constants and scattering rates were calculated once beforehand, in 83 core-hours, which the runs below leave out.", "VASP prints its BRMIX warning once in a charged cell's first, rough run, since that starts from neutral atoms' density. That one is harmless."], "on r²SCAN": ["Its highest filled level lies only 0.37 eV below the lowest empty one of that spin. The force constants are sensitive to that gap, and phonons may also scatter by exciting the electrons, which is left out.", "Left free, it lost some of the symmetry of r²SCAN's structure in the small supercell, but gained only 3 meV by that. The single k-point lacks that symmetry too and is the likely cause, so it was relaxed again with the symmetry held, and that is the structure used."]}, "run_times": ["r²SCAN relaxation in VASP, 3 runs (64 to 216 atoms): 415 to 1,082 s each on 32 vCPUs (AMD EPYC, Intel Xeon).", "r²SCAN relaxation in VASP (64 atoms): 46 s on 16 vCPUs (AMD EPYC).", "r²SCAN force constants in VASP (64 atoms): 1,197 s on 16 vCPUs (AMD EPYC).", "the change in the force constants, and the supercell's stability, 7 runs: 1 to 2 s each on 4 vCPUs (AMD EPYC, Intel Xeon).", "r²SCAN force constants in VASP, 11 runs (216 atoms): 720 to 1,834 s each on 32 vCPUs (AMD EPYC, Intel Xeon).", "the change in the force constants, matched between the supercells, 2 runs: 1 s each on 4 vCPUs (Intel Xeon).", "the T-matrix, and the Boltzmann equation in phono3py, 2 runs: 289 to 382 s each on 16 vCPUs (AMD EPYC, Intel Xeon).", "the scattering's phase shifts, for any resonances, 2 runs: 64 to 72 s each on 16 vCPUs (Intel Xeon).", "HSE06 relaxation in VASP, 2 runs (64 atoms): 1,590 to 2,015 s each on 16 vCPUs (AMD EPYC).", "HSE06 force constants in VASP, 2 runs (64 atoms): 4,146 to 10,540 s each on 16 vCPUs (AMD EPYC, Intel Xeon).", "PBEsol relaxation in VASP, 5 runs (64 atoms): 22 to 531 s each on 16 vCPUs (AMD EPYC, Intel Xeon).", "PBEsol force constants in VASP, 3 runs (64 atoms): 310 to 718 s each on 16 vCPUs (AMD EPYC, Intel Xeon).", "PBEsol relaxation in VASP, 3 runs (64 atoms): 182 to 486 s each on 32 vCPUs (AMD EPYC, Intel Xeon)."]}